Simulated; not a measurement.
{"series": "GaN with n Gd on cation sites, in a cell of 48 formula units, as a film at 0% strain", "what_changes": "the number n", "about": "These values are gathered from the members' own records, and the series may have further members that aren't given here. A pair of members is compared in the methods that have both. The methods disagree on it if two put it in opposite orders, each by more than any stated margin, and it's otherwise too close to tell if one is within that margin. Signs are counted likewise. A percentage is null where the mean size is within the margin. Agreement between methods doesn't show that they're right.", "quantities": [{"quantity": "the wurtzite phase's gap, in eV", "methods_and_checks": ["DFT, from structures that the learned potential PET-MAD proposed. Each semilocal functional has its own relaxations, and any other method is a single point on those of r²SCAN+rVV10. A film is a bulk cell, strained from its own composition's stress-free wurtzite phase. The gap counts a defect's level. The nearest checks against measurements follow. The HSE06 gap, against AlScN, AlBN, AlYN and ZnMgO films: 12% off on 13 values (mark 10%); the changes are 39% off; 7 of 8 go the right way. This missed our marks."], "members": [{"member": "n = 0 (Ga48N48)", "r²SCAN+rVV10": 2.37, "r²SCAN": 2.36, "PBEsol": 1.89, "LDA": 2.13, "HSE06": 3.26, "G₀W₀@r²SCAN": 3.6}, {"member": "n = 4 (Ga44Gd4N48)", "r²SCAN+rVV10": 2.29, "r²SCAN": 2.29, "PBEsol": 1.83, "LDA": 2.04, "HSE06": 3.18}, {"member": "n = 8 (Ga40Gd8N48)", "r²SCAN+rVV10": 2.22, "r²SCAN": 2.22, "PBEsol": 1.77, "LDA": 1.95, "HSE06": 3.09}, {"member": "n = 16 (Ga32Gd16N48)", "r²SCAN+rVV10": 2.09, "r²SCAN": 2.1, "PBEsol": 1.67, "LDA": 1.82, "HSE06": 2.9}], "agreement": {"margin": 0.03, "all methods": {"on_each_member's_sign": {"agree": 4, "disagree": 0}, "on_each_pair's_order": {"agree": 6, "disagree": 0}}, "r²SCAN against r²SCAN+rVV10": {"on_each_member's_sign": {"agree": 4, "disagree": 0}, "on_each_pair's_order": {"agree": 6, "disagree": 0}, "mean_difference": 0.0, "mean_absolute_difference_as_percent_of_the_mean_size": 0.2, "mean_absolute_difference_in_changes_between_members_as_percent_of_their_mean_size": 6.6}, "PBEsol against r²SCAN+rVV10": {"on_each_member's_sign": {"agree": 4, "disagree": 0}, "on_each_pair's_order": {"agree": 6, "disagree": 0}, "mean_difference": -0.453, "mean_absolute_difference_as_percent_of_the_mean_size": 20.2, "mean_absolute_difference_in_changes_between_members_as_percent_of_their_mean_size": 20.9}, "LDA against r²SCAN+rVV10": {"on_each_member's_sign": {"agree": 4, "disagree": 0}, "on_each_pair's_order": {"agree": 6, "disagree": 0}, "mean_difference": -0.258, "mean_absolute_difference_as_percent_of_the_mean_size": 11.5, "mean_absolute_difference_in_changes_between_members_as_percent_of_their_mean_size": 12.1}, "HSE06 against r²SCAN+rVV10": {"on_each_member's_sign": {"agree": 4, "disagree": 0}, "on_each_pair's_order": {"agree": 6, "disagree": 0}, "mean_difference": 0.865, "mean_absolute_difference_as_percent_of_the_mean_size": 38.6, "mean_absolute_difference_in_changes_between_members_as_percent_of_their_mean_size": 28.6}}}, {"quantity": "the barrier to uniform reversal by the layered hexagonal structure, in meV per formula unit", "methods_and_checks": ["DFT, from structures that the learned potential PET-MAD proposed. Each semilocal functional has its own relaxations, and any other method is a single point on those of r²SCAN+rVV10. A film is a bulk cell, strained from its own composition's stress-free wurtzite phase. A barrier is its top over the starting state, so it leaves out the larger climb from any lower structure on the way. Barriers have no measured values. The nearest checks against measurements follow, for r²SCAN+rVV10. The steepest slope of a uniform reversal's energy against its polarisation, in stress-free cells, against alloy films' coercive fields: 4.0 times as large on 9 values (mark 50%). This missed our marks. In clamped AlScN it's 6 times. Films switch by nuclei and moving walls. That slope's relative changes, against those of coercive fields: the changes are 39% off; 12 of 14 go the right way. This met our marks."], "members": [{"member": "n = 0 (Ga48N48)", "r²SCAN+rVV10": 586.3, "r²SCAN": 577.3, "PBEsol": 559.0, "LDA": 587.4, "HSE06": 584.1, "RPA@r²SCAN": 597.7}, {"member": "n = 4 (Ga44Gd4N48)", "r²SCAN+rVV10": 513.4, "r²SCAN": 503.8, "PBEsol": 485.8, "LDA": 511.3, "HSE06": 511.5}, {"member": "n = 8 (Ga40Gd8N48)", "r²SCAN+rVV10": 459.3, "r²SCAN": 450.1, "PBEsol": 432.4, "LDA": 455.4, "HSE06": 458.5}, {"member": "n = 16 (Ga32Gd16N48)", "r²SCAN+rVV10": 353.4, "r²SCAN": 343.9, "PBEsol": 330.4, "LDA": 349.4, "HSE06": 352.5}], "agreement": {"margin": 2.0, "all methods": {"on_each_member's_sign": {"agree": 4, "disagree": 0}, "on_each_pair's_order": {"agree": 6, "disagree": 0}}, "r²SCAN against r²SCAN+rVV10": {"on_each_member's_sign": {"agree": 4, "disagree": 0}, "on_each_pair's_order": {"agree": 6, "disagree": 0}, "mean_difference": -9.32, "mean_absolute_difference_as_percent_of_the_mean_size": 2.0, "mean_absolute_difference_in_changes_between_members_as_percent_of_their_mean_size": 0.3}, "PBEsol against r²SCAN+rVV10": {"on_each_member's_sign": {"agree": 4, "disagree": 0}, "on_each_pair's_order": {"agree": 6, "disagree": 0}, "mean_difference": -26.2, "mean_absolute_difference_as_percent_of_the_mean_size": 5.5, "mean_absolute_difference_in_changes_between_members_as_percent_of_their_mean_size": 1.9}, "LDA against r²SCAN+rVV10": {"on_each_member's_sign": {"agree": 4, "disagree": 0}, "on_each_pair's_order": {"agree": 6, "disagree": 0}, "mean_difference": -2.22, "mean_absolute_difference_as_percent_of_the_mean_size": 0.6, "mean_absolute_difference_in_changes_between_members_as_percent_of_their_mean_size": 2.3}, "HSE06 against r²SCAN+rVV10": {"on_each_member's_sign": {"agree": 4, "disagree": 0}, "on_each_pair's_order": {"agree": 6, "disagree": 0}, "mean_difference": -1.45, "mean_absolute_difference_as_percent_of_the_mean_size": 0.3, "mean_absolute_difference_in_changes_between_members_as_percent_of_their_mean_size": 0.7}}}, {"quantity": "the barrier on the lowest free path found, in meV per formula unit", "methods_and_checks": ["DFT, from structures that the learned potential PET-MAD proposed. Each semilocal functional has its own relaxations, and any other method is a single point on those of r²SCAN+rVV10. A film is a bulk cell, strained from its own composition's stress-free wurtzite phase. A barrier is its top over the starting state, so it leaves out the larger climb from any lower structure on the way. On a free path the rows of atoms needn't reverse in step, so its barrier depends on the cell's size. The main method is r²SCAN+rVV10. The other methods have only the saddle that is highest in the main one. Barriers have no measured values. The nearest checks against measurements follow, for r²SCAN+rVV10. The steepest slope of a uniform reversal's energy against its polarisation, in stress-free cells, against alloy films' coercive fields: 4.0 times as large on 9 values (mark 50%). This missed our marks. In clamped AlScN it's 6 times. Films switch by nuclei and moving walls. That slope's relative changes, against those of coercive fields: the changes are 39% off; 12 of 14 go the right way. This met our marks."], "members": [{"member": "n = 0 (Ga48N48)", "r²SCAN+rVV10": 128.0, "r²SCAN": 121.4, "PBEsol": 120.1, "LDA": 128.4, "HSE06": 119.5}, {"member": "n = 4 (Ga44Gd4N48)", "r²SCAN+rVV10": 100.1, "r²SCAN": 94.2, "PBEsol": 94.1, "LDA": 100.8, "HSE06": 91.6}, {"member": "n = 8 (Ga40Gd8N48)", "r²SCAN+rVV10": 93.7, "r²SCAN": 87.9, "PBEsol": 88.1, "LDA": 94.6, "HSE06": 85.2}, {"member": "n = 16 (Ga32Gd16N48)", "r²SCAN+rVV10": 49.7, "r²SCAN": 44.0, "PBEsol": 47.8, "LDA": 53.1, "HSE06": 38.8}], "agreement": {"margin": 2.0, "all methods": {"on_each_member's_sign": {"agree": 4, "disagree": 0}, "on_each_pair's_order": {"agree": 6, "disagree": 0}}, "r²SCAN against r²SCAN+rVV10": {"on_each_member's_sign": {"agree": 4, "disagree": 0}, "on_each_pair's_order": {"agree": 6, "disagree": 0}, "mean_difference": -6.0, "mean_absolute_difference_as_percent_of_the_mean_size": 6.5, "mean_absolute_difference_in_changes_between_members_as_percent_of_their_mean_size": 1.2}, "PBEsol against r²SCAN+rVV10": {"on_each_member's_sign": {"agree": 4, "disagree": 0}, "on_each_pair's_order": {"agree": 6, "disagree": 0}, "mean_difference": -5.35, "mean_absolute_difference_as_percent_of_the_mean_size": 5.8, "mean_absolute_difference_in_changes_between_members_as_percent_of_their_mean_size": 7.6}, "LDA against r²SCAN+rVV10": {"on_each_member's_sign": {"agree": 4, "disagree": 0}, "on_each_pair's_order": {"agree": 6, "disagree": 0}, "mean_difference": 1.35, "mean_absolute_difference_as_percent_of_the_mean_size": 1.5, "mean_absolute_difference_in_changes_between_members_as_percent_of_their_mean_size": 3.8}, "HSE06 against r²SCAN+rVV10": {"on_each_member's_sign": {"agree": 4, "disagree": 0}, "on_each_pair's_order": {"agree": 6, "disagree": 0}, "mean_difference": -9.1, "mean_absolute_difference_as_percent_of_the_mean_size": 9.8, "mean_absolute_difference_in_changes_between_members_as_percent_of_their_mean_size": 3.0}}}, {"quantity": "the polarisation that reverses by the layered hexagonal structure, in μC/cm²", "methods_and_checks": ["DFT, from structures that the learned potential PET-MAD proposed. Each semilocal functional has its own relaxations, and any other method is a single point on those of r²SCAN+rVV10. A film is a bulk cell, strained from its own composition's stress-free wurtzite phase. The nearest checks against measurements follow, for r²SCAN+rVV10. The polarisation, against the remanent one of AlScN, AlBN, AlYN, AlGdN, GaScN and ZnMgO films: 7% off on 15 values (mark 10%); the changes are 37% off; 6 of 6 go the right way. This met our marks."], "members": [{"member": "n = 0 (Ga48N48)", "r²SCAN+rVV10": 134.2, "r²SCAN": 133.6, "PBEsol": 133.6, "LDA": 136.6}, {"member": "n = 4 (Ga44Gd4N48)", "r²SCAN+rVV10": 127.2, "r²SCAN": 126.6, "PBEsol": 126.9, "LDA": 129.5}, {"member": "n = 8 (Ga40Gd8N48)", "r²SCAN+rVV10": 120.9, "r²SCAN": 120.3, "PBEsol": 120.6, "LDA": 123.0}, {"member": "n = 16 (Ga32Gd16N48)", "r²SCAN+rVV10": 107.7, "r²SCAN": 107.3, "PBEsol": 107.5, "LDA": 109.5}], "agreement": {"margin": 0.3, "all methods": {"on_each_member's_sign": {"agree": 4, "disagree": 0}, "on_each_pair's_order": {"agree": 6, "disagree": 0}}, "r²SCAN against r²SCAN+rVV10": {"on_each_member's_sign": {"agree": 4, "disagree": 0}, "on_each_pair's_order": {"agree": 6, "disagree": 0}, "mean_difference": -0.55, "mean_absolute_difference_as_percent_of_the_mean_size": 0.4, "mean_absolute_difference_in_changes_between_members_as_percent_of_their_mean_size": 0.7}, "PBEsol against r²SCAN+rVV10": {"on_each_member's_sign": {"agree": 4, "disagree": 0}, "on_each_pair's_order": {"agree": 6, "disagree": 0}, "mean_difference": -0.35, "mean_absolute_difference_as_percent_of_the_mean_size": 0.3, "mean_absolute_difference_in_changes_between_members_as_percent_of_their_mean_size": 1.4}, "LDA against r²SCAN+rVV10": {"on_each_member's_sign": {"agree": 4, "disagree": 0}, "on_each_pair's_order": {"agree": 6, "disagree": 0}, "mean_difference": 2.15, "mean_absolute_difference_as_percent_of_the_mean_size": 1.8, "mean_absolute_difference_in_changes_between_members_as_percent_of_their_mean_size": 2.3}}}]}